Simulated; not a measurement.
{"formula": "Sr3YFeO6", "space_group": "R-3c", "property": "band gap", "method": {"name": "HSE06, without phonons or spin–orbit coupling", "program": "dft", "known_error": "In our tests on 44 magnetic insulators of 3d metals, HSE06 missed the measured gap, mostly an edge of absorption, by 0.7 eV on average, and was usually too wide."}, "notes": ["Whether the gap is direct is judged in the zone of the magnetic cell, which is twice as large as the crystal's primitive cell and folds its bands.", "Excitations within a partly filled d shell can absorb light far below this gap.", "The remaining notes are on the crystal's structure and ground state.", "r²SCAN+U can choose the wrong magnetic order, or give one to a crystal that really has none."], "values": {"band_gap_eV": 3.42, "gap_type": "direct", "least_direct_gap_eV": 3.42, "sizes_of_the_largest_moments_within_atomic_spheres_μB": {"Fe": 4.01, "O": 0.11}}, "structure": {"cell": {"a": 9.804, "c": 11.37}, "sites": [["Sr", "18e", 0.3664, 0, 0.25], ["Fe", "6b", 0, 0, 0], ["Y", "6a", 0, 0, 0.25], ["O", "36f", 0.021, 0.176, 0.3889]], "relaxed_in": "r²SCAN+U (U = 2.5 eV on Fe)", "starting_structure": "a guess, made by putting other elements into a known structure and scaling its cell"}, "ground_state": {"method": "r²SCAN+U", "program": "dft", "energy_above_hull_meV_per_atom": 27, "band_gap_eV": 2.42, "magnetic_order": "antiferromagnetic"}, "run_times": {"this_property": ["HSE06 single point with band energies (44 atoms, 16 k-points, bands at 4 k-points, spin-polarised): 3.2 min on 32 vCPUs (AMD EPYC)."]}}